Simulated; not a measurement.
{"formula": "Gd2CuO4", "space_group": "I4/mmm", "property": "a calculation that gave no result", "of": "the electronic and static permittivities, Born charges and optical vibrations at Γ", "method": {"name": "the dielectric response, starting from the crystal as relaxed in HSE06", "program": "our DFT code", "in_general": "Perturbation theory gives the electronic permittivity and, except in most magnets, the Born charges. Where it can't take the ground state's functional, another stands in. Harmonic vibrations give the ions' part. Against measurements, r²SCAN's electronic permittivity was typically 5% off (HSE06's 2%), at worst 31% high or 66% low, and the top frequency 3%. Across 120 crystals, r²SCAN's static permittivity was typically 4% off below 20, and 21% above. Our DFT code gives the electrons' response and force constants. A repeat uses VASP. Our own scripts take slopes where runs give only forces or Berry phases, impose symmetry and sum rules, find the modes, and apply Gonze and Lee's formulas."}, "notes": ["Its times may leave out other runs that it had begun."], "structure": {"cell": {"a": 3.887, "c": 11.86}, "sites": [["Gd", "4e", 0, 0, 0.3497], ["Cu", "2a", 0, 0, 0], ["O", "4c", 0, 0.5, 0], ["O", "4d", 0, 0.5, 0.25]], "relaxed_in": "HSE06", "starting_structure": "a calculated one from the Materials Project"}, "notes_on_the_results": {"notes": ["The electrons did not reach self-consistency."]}, "run_times": {"this_calculation": ["Our DFT code, HSE06 single point, with its SCF unconverged, 2 runs (14 atoms, 48 k-points, spin-polarised): 60 s to 4.1 min each on 16 vCPUs."]}}